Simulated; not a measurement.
{"material": "amorphous As₆Se₉₄", "family": "selector and phase-change alloys", "design": {"base": "Se", "second": "As", "second_percent": 6, "third": null, "third_percent": 0, "fourth": null, "fourth_percent": 0}, "nominal_atomic_percent": {"As": 6.0, "Se": 94.0}, "method": "One cell of this glass, which learned potentials quenched from the melt and DFT then relaxed. One cell's values scatter about the glass's. The melts were cooled under a load, which was chosen to bring six trial glasses near their measured densities. So fast a quench leaves more disorder than a real glass has, and the composition may really crystallise or unmix. VASP then calculated the cells in r²SCAN+rVV10 at one k-point, without spin. A learned potential proposes how the ions follow a strain or a field, and directions in which it slides are pinned. That can leave one cell's modulus a fifth too high. The moduli are Voigt's averages, an upper bound. Neighbours are counted within 0.4 Å of the sum of their covalent radii but not across four-membered rings, and their means are over the atoms. The mean bond length averages each kind of bond's median. The formation energy is from the elements' crystals and molecules, with no correction. The electrons' responses are plain r²SCAN's. The spectrum is of independent electrons on a finer mesh, with the empty bands raised by HSE06's shift. Tauc's line is fitted where α is 100,000 to 400,000 per cm. The index is at 1550 nm, from that spectrum alone. The index leaves out the defects' absorption, below the Tauc gap or under 0.25 eV in r²SCAN. A nearly gapless cell's index can be a fifth from the others'.", "check_against_measurements": {"summary": "Against measurements on chalcogenide films and glasses, this method's mean error, and its root-mean-square error in a change, were: density 3% low and 4% (32 cases, and 1 with no value); Young's modulus 14% low and 20% (32 cases); index 7% high and 11% (18 cases); dielectric constant κ 4% high and 24% (8 cases, and 2 with no value); Tauc gap 22% low and 29% (27 cases). Over amorphous materials of all sorts, they were 1% high and 2% for 50 bond lengths, and 1% high and 13% for 53 coordination numbers. Between like materials the Tauc gap did no better than predicting no change. There were too few cases to judge dielectric constant κ. No formation energy or thermal conductivity was compared.", "properties": {"density": {"bar": "met", "least_change_taken_as_resolved": "10%"}, "Young's modulus": {"bar": "missed, with an error in a change of 20%, against a bar of 13% and 44% for predicting no change", "least_change_taken_as_resolved": "22%"}, "refractive index": {"bar": "missed, with an error in a change of 11%, against a bar of 3.5% and 22% for predicting no change", "least_change_taken_as_resolved": "13%"}, "mean bond length": {"bar": "missed, with an error in a change of 2.7% among films, against a bar of 2% and 22% for predicting no change", "least_change_taken_as_resolved": "4%"}, "mean coordination number": {"bar": "missed, with an error in a change of 13% (15% among films), against a bar of 10% and 69% for predicting no change", "least_change_taken_as_resolved": "17%"}}, "failed": {"Tauc gap, between like materials": "an error in a change of 29%, against a bar of 9% and 24% for predicting no change"}}, "atoms_in_the_cell": {"As": 6, "Se": 94}, "density_g_per_cm3": 4.283, "youngs_modulus_gpa": 13.404, "mean_coordination": 2.06, "mean_bond_length_angstrom": 2.368, "formation_energy_ev_per_atom": 0.077, "static_dielectric_constant": 8.615, "refractive_index": 2.726, "tauc_gap_ev": 1.439, "bulk_modulus_gpa": 11.873, "shear_modulus_gpa": 5.109, "electronic_dielectric_constant": 7.299, "hse06_gap_between_levels_at_gamma_ev": 1.697, "failures": [], "structure_from_the_learned_potential": {"cubic_cell_side_angstrom": 14.578, "positions_angstrom": {"As": [[3.273, 11.202, 1.513], [3.565, 4.094, 1.61], [1.118, 14.564, 9.179], [10.402, 7.205, 5.448], [8.319, 0.434, 8.884], [11.555, 2.623, 1.229]], "Se": [[1.237, 2.28, 6.407], [1.402, 12.653, 10.63], [14.431, 0.493, 1.192], [7.413, 8.282, 3.789], [6.1, 6.728, 10.468], [7.4, 2.84, 0.166], [14.18, 3.952, 6.835], [12.041, 1.396, 12.049], [13.264, 8.425, 7.804], [3.931, 7.389, 11.084], [3.495, 14.171, 8.812], [10.598, 4.636, 0.253], [3.837, 14.021, 6.476], [9.235, 5.34, 9.088], [10.368, 12.465, 10.04], [7.191, 1.622, 10.624], [3.838, 11.801, 5.823], [13.919, 12.374, 11.838], [4.706, 3.135, 12.777], [6.288, 8.676, 7.283], [9.646, 12.594, 14.476], [11.045, 2.164, 10.098], [13.107, 13.178, 1.728], [3.78, 4.97, 13.949], [0.699, 8.931, 11.178], [8.29, 0.993, 1.604], [11.184, 1.051, 6.531], [8.393, 4.66, 1.115], [3.072, 2.384, 11.279], [11.589, 13.821, 14.488], [3.877, 6.556, 5.189], [13.544, 7.341, 10.625], [1.678, 11.392, 4.822], [2.81, 14.119, 13.282], [11.184, 11.453, 8.11], [14.533, 3.523, 14.091], [8.998, 10.932, 11.209], [11.403, 10.533, 1.781], [10.198, 10.822, 3.836], [13.311, 10.537, 8.709], [10.427, 7.352, 11.906], [9.831, 2.132, 2.851], [7.149, 5.886, 12.38], [4.757, 2.372, 4.664], [8.418, 7.714, 13.099], [13.957, 3.919, 9.175], [3.201, 4.029, 9.581], [3.369, 1.053, 0.389], [0.635, 5.691, 9.98], [4.757, 12.691, 13.23], [7.761, 2.045, 7.12], [0.207, 0.356, 5.586], [6.49, 3.776, 8.01], [0.11, 13.32, 7.389], [6.473, 3.693, 3.855], [4.977, 0.277, 3.492], [10.029, 4.836, 5.482], [6.767, 10.331, 0.734], [13.563, 8.961, 5.439], [0.103, 2.033, 2.943], [3.358, 6.816, 7.441], [9.57, 7.479, 3.199], [6.667, 13.247, 8.733], [8.048, 14.56, 12.137], [0.534, 5.759, 13.624], [13.007, 7.236, 1.717], [13.492, 9.496, 2.115], [7.57, 12.137, 6.859], [1.844, 5.446, 4.45], [4.207, 3.147, 7.652], [2.347, 9.801, 3.262], [2.291, 8.896, 7.94], [14.3, 2.165, 12.164], [8.2, 10.024, 7.653], [12.731, 6.868, 4.888], [14.549, 10.356, 12.874], [7.044, 7.045, 5.759], [5.379, 5.38, 2.584], [1.88, 5.766, 2.155], [10.167, 10.624, 13.203], [5.53, 11.355, 2.448], [11.88, 14.116, 4.895], [3.903, 10.308, 8.839], [6.424, 14.261, 13.772], [9.723, 7.569, 9.685], [5.522, 8.355, 0.657], [10.948, 4.65, 7.632], [9.91, 13.112, 3.94], [2.886, 0.058, 2.509], [3.969, 9.72, 11.175], [12.143, 0.533, 8.694], [3.478, 9.33, 14.568], [13.176, 7.028, 13.922], [12.89, 3.652, 2.928]]}}, "structure_relaxed_by_dft": {"cubic_cell_side_angstrom": 14.506, "positions_angstrom": {"As": [[3.194, 11.107, 1.331], [3.43, 4.226, 1.591], [1.117, 14.481, 9.169], [10.369, 7.153, 5.358], [8.176, 0.411, 9.034], [11.274, 2.392, 1.768]], "Se": [[1.174, 2.381, 6.414], [1.457, 12.592, 10.64], [0.008, 0.482, 1.081], [7.359, 8.219, 3.691], [6.077, 6.779, 10.363], [7.194, 2.874, 0.345], [13.935, 3.926, 6.87], [12.008, 1.058, 11.801], [13.284, 8.256, 7.804], [3.906, 7.375, 11.019], [3.53, 14.152, 8.895], [10.552, 4.316, 0.387], [3.923, 14.101, 6.567], [9.144, 5.128, 9.097], [10.456, 12.453, 9.809], [7.232, 1.664, 10.855], [3.938, 11.889, 5.847], [13.914, 12.251, 11.87], [4.699, 3.366, 12.655], [6.176, 8.722, 7.168], [9.794, 12.3, 14.483], [10.984, 2.011, 9.937], [13.275, 13.019, 1.645], [3.669, 5.121, 13.851], [0.733, 8.823, 11.18], [8.359, 1.091, 1.562], [11.041, 1.115, 6.312], [8.387, 4.687, 1.175], [3.014, 2.51, 11.269], [11.541, 13.788, 0.118], [3.709, 6.626, 5.218], [13.397, 7.324, 10.621], [1.791, 11.498, 4.789], [2.824, 14.284, 13.152], [11.194, 11.334, 7.914], [14.163, 3.361, 13.993], [9.138, 10.949, 11.079], [11.663, 10.426, 1.781], [10.358, 10.668, 3.785], [13.31, 10.431, 8.563], [10.38, 7.276, 11.688], [9.386, 2.25, 3.284], [7.123, 5.88, 12.265], [4.667, 2.449, 4.688], [8.423, 7.687, 12.98], [13.804, 3.893, 9.228], [3.093, 4.173, 9.583], [3.559, 1.124, 0.359], [0.583, 5.694, 9.93], [4.701, 12.718, 12.752], [7.578, 2.007, 7.255], [0.271, 0.402, 5.599], [6.373, 3.814, 8.088], [0.267, 13.187, 7.347], [6.318, 3.856, 3.898], [5.066, 0.407, 3.522], [9.84, 4.794, 5.456], [6.67, 10.244, 0.389], [13.615, 8.713, 5.382], [0.186, 1.911, 2.944], [3.125, 6.979, 7.447], [9.549, 7.423, 3.108], [6.563, 13.088, 8.976], [8.159, 0.06, 12.322], [0.34, 5.557, 13.532], [12.678, 6.991, 1.607], [13.556, 9.072, 2.188], [7.428, 12.172, 6.985], [1.77, 5.414, 4.425], [4.07, 3.243, 7.684], [2.498, 9.86, 3.303], [2.235, 9.141, 7.91], [14.182, 2.007, 12.035], [8.12, 10.03, 7.642], [12.671, 6.679, 4.829], [0.102, 10.266, 12.903], [6.956, 7.057, 5.706], [5.209, 5.524, 2.591], [1.667, 5.814, 2.144], [10.43, 10.533, 12.975], [5.523, 11.381, 2.075], [11.859, 14.125, 4.71], [3.991, 10.367, 8.829], [6.437, 13.821, 13.791], [9.573, 7.415, 9.493], [5.475, 8.248, 0.57], [10.81, 4.477, 7.569], [9.953, 12.953, 3.856], [3.033, 0.043, 2.462], [3.93, 9.717, 11.162], [12.183, 0.599, 8.383], [3.403, 9.176, 14.401], [12.966, 6.943, 13.698], [13.043, 3.634, 2.839]]}}, "run_times": ["melt and quench on a learned NEP in LAMMPS, and an anneal on PET-MAD-S 1.6, 6 runs (100 atoms): 1,048 to 1,594 s each on 4 vCPUs (AMD EPYC).", "r²SCAN+rVV10 relaxation in VASP, 6 runs (100 atoms): 586 to 2,111 s each on 16 vCPUs (AMD EPYC, Intel Xeon).", "r²SCAN response to a field in VASP, 4 runs (100 atoms): 2,051 to 4,631 s each on 16 vCPUs (AMD EPYC).", "r²SCAN+rVV10 force constants in VASP, 4 runs (100 atoms): 501 to 1,090 s each on 16 vCPUs (AMD EPYC, Intel Xeon).", "r²SCAN+rVV10 elastic constants in VASP, 6 runs (100 atoms): 676 to 1,736 s each on 16 vCPUs (AMD EPYC, Intel Xeon).", "HSE06 levels in VASP, 4 runs (100 atoms): 223 to 815 s each on 16 vCPUs (AMD EPYC).", "r²SCAN optical spectrum in VASP, 4 runs (100 atoms): 659 to 745 s each on 16 vCPUs (AMD EPYC)."]}